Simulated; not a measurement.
{"formula": "CaFeTi2O6", "space_group": "P4_2/nmc", "property": "band gap and magnetic moments under pressure", "method": {"name": "r²SCAN+U (U = 2.5 eV on Fe and 1.4 eV on Ti), from cells of slightly less and more volume with the shape and atoms relaxed, at 0 K", "program": "dft", "known_error": "In our tests of r²SCAN on nine mostly stiff crystals without moments, the gap's dE/d ln V was on average 1.0 eV from the measured one and its dE/dP 7 meV per GPa, though a soft crystal's error per GPa can be many times that, and those tests say nothing of a magnet's slopes."}, "notes": ["The remaining notes are on the crystal's structure and ground state.", "In our tests on oxides, the gap in r²SCAN with a U missed measured ones by 0.5 eV on average, and was about as often too wide as too narrow.", "r²SCAN+U can choose the wrong magnetic order, or give one to a crystal that really has none."], "caution": "The crystal's structure or ground state is in some doubt; see the notes after the results.", "structure": {"origin_choice": 2, "cell": {"a": 7.495, "c": 7.582}, "sites": [["Ca", "4d", 0.25, 0.25, 0.2227], ["Fe", "2a", 0.75, 0.25, 0.75], ["Fe", "2b", 0.75, 0.25, 0.25], ["Ti", "8e", 0, 0, 0], ["O", "8f", 0.0569, 0.9431, 0.25], ["O", "8g", 0.25, 0.0561, 0.9636], ["O", "8g", 0.25, 0.5418, 0.5726]], "relaxed_in": "r²SCAN+U (U = 2.5 eV on Fe and 1.4 eV on Ti)", "starting_structure": "a calculated one from the Materials Project"}, "values": {"gap_slope_with_pressure_meV_per_GPa": -7.1, "gap_slope_with_log_volume_eV": 1.48, "least_direct_gap_slope_with_log_volume_eV": 1.24, "log_moment_slope_with_log_volume": 0.0, "hydrostatic_bulk_modulus_GPa": 208}, "ground_state": {"method": "r²SCAN+U", "program": "dft", "energy_above_hull_meV_per_atom": 11, "band_gap_eV": 1.23, "magnetic_order": "ferromagnetic", "kind_of_order_is_decided_in_this_method": false}, "notes_on_the_results": {"notes": ["With 2% less and more volume (steps of 0.02 in ln V), and the shape and atoms relaxed, in the same magnetic order, the pressure changes by +4.34 and −3.99 GPa, which is a bulk modulus of 208 GPa. Each 1% of volume changes a by 0.32% and c by 0.36%.", "The r²SCAN+U gap changes by −29 meV when squeezed and by +30 meV when stretched, so dE/d ln V is 1.48 eV and dE/dP is −7.1 meV per GPa.", "The least direct gap changes by −24 meV when squeezed and by +25 meV when stretched, so its dE/d ln V is 1.24 eV and its dE/dP is −5.9 meV per GPa.", "The integral of the spin density's size, which is 0.40 μB per atom, changes by 0.00% when squeezed and by 0.00% when stretched, so d ln m/d ln V is 0.00. The net moment doesn't change.", "The remaining notes are on the crystal's structure and ground state.", "The magnetic order is undecided, since the lowest states are too close to rank with confidence.", "The gap depends on the order: in r²SCAN+U and on the same k-points, another state, with opposed spins and no net moment, has a gap that is 0.10 eV wider."]}, "run_times": {"this_property": ["r²SCAN+U relaxation in a fixed cell, 5 runs (40 atoms, 5×5×5 k-mesh, spin-polarised): from 29 s (1 step) to 81 s (3 steps) on 16 vCPUs (AMD EPYC), summing to 4.4 min.", "r²SCAN+U single point with band energies, 3 runs (40 atoms, 5×5×5 k-mesh, bands at 21 k-points, spin-polarised): 31 to 39 s each on 16 vCPUs (AMD EPYC), summing to 1.8 min.", "Together these used 98 vCPU-minutes."]}}